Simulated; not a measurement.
{"formula": "La6SbAs2S3", "space_group": "C2/m", "property": "orbital make-up of the electronic states", "method": {"name": "r²SCAN+rVV10, with Löwdin's projections of the states", "program": "our DFT code", "known_error": "In our tests on 61 crystals, our DFT code and VASP agreed within 0.05 eV on a centre and 1 point on a share nine times in ten, but another choice of orbitals often changes a share by 10 to 60% of itself, and typically moves a centre by 0.1 eV, or by 0.3 for an early metal's d and 0.7 for a metal's p."}, "notes": ["Our DFT code projects the states on free atoms' orbitals, made orthogonal by Löwdin's method, and our own script averages over energy, so counts and shares are approximate.", "A shell's centre is the mean energy of the middle 80% of its filled states, over all its element's atoms, and its marks are the means around their 10% and 90% points. Its count includes its share of the bonds, so a formally empty shell has one too.", "Energies are from the Fermi level, and states are counted down to −12 eV, or −17 for La 5d, Sb 5s, Sb 5p, As 4s, As 4p and S 3p. A shell may have gaps between its marks, so its centre is a mean and needn't be a level. Weight in a distant band can pull a mark far out, and the centre too.", "Densities of states are of both spins, and are converged to about 5%, except beside narrow peaks and in dips. Those at the Fermi level are averaged over about 0.1 eV, so beside a steep edge they take in its tail.", "The rest of the states lies in shells that aren't named, such as most elements' outer s, or in no orbital, as between the atoms. Most metals' empty p shells aren't projected on, so their neighbours' counts and shares take in part of that weight.", "The d shell of La is wide enough to take in part of the neighbours' states, so its weight in the filled states and at the Fermi level can be too high.", "The f shell of La is empty in the free atom, so its count is mixed in from other states, and its weight in the filled states and at the Fermi level depends much on the projection.", "These states are calculated without spin–orbit coupling, which would split Sb 5p."], "values": {"filled_shells": {"La 5d": {"electrons_per_atom": 2.0, "centre_eV": null, "lower_mark_eV": null, "upper_mark_eV": -0.4}, "La 4f": {"electrons_per_atom": 0.2, "centre_eV": -2.28, "lower_mark_eV": -4.9, "upper_mark_eV": -0.2}, "Sb 5s": {"electrons_per_atom": 1.4, "centre_eV": -9.17, "lower_mark_eV": -9.3, "upper_mark_eV": -8.7}, "Sb 5p": {"electrons_per_atom": 3.6, "centre_eV": -2.29, "lower_mark_eV": -3.2, "upper_mark_eV": -1.7}, "As 4s": {"electrons_per_atom": 1.5, "centre_eV": -10.49, "lower_mark_eV": -10.6, "upper_mark_eV": -10.4}, "As 4p": {"electrons_per_atom": 3.7, "centre_eV": -2.53, "lower_mark_eV": -3.2, "upper_mark_eV": -2.0}, "S 3p": {"electrons_per_atom": 4.6, "centre_eV": -4.47, "lower_mark_eV": -4.9, "upper_mark_eV": -3.5}}, "states_at_the_fermi_level_per_eV_per_atom": 0.39, "mean_states_per_eV_per_atom_in_ranges_from_the_fermi_level": {"−1.5 to 0 eV": 0.17, "−0.3 to 0 eV": 0.35, "0 to 0.3 eV": 0.41, "0 to 1.5 eV": 0.75}, "shares_at_the_fermi_level_percent": {"La 5d": 73, "La 4f": 14, "As 4p": 3, "S 3p": 3, "Sb 5p": 2, "the rest": 5}, "states_at_the_fermi_level_per_eV_per_atom_of_its_element": {"La 5d": 0.56, "La 4f": 0.11, "Sb 5s": 0.001, "Sb 5p": 0.11, "As 4s": 0.001, "As 4p": 0.076, "S 3p": 0.049}}, "structure": {"cell": {"a": 18.707, "b": 4.314, "c": 8.59, "beta": 102.56}, "sites": [["La", "4i", 0.1667, 0, 0.5839], ["La", "4i", 0.172, 0, 0.0861], ["La", "4i", 0.5001, 0, 0.2652], ["Sb", "2a", 0, 0, 0], ["As", "4i", 0.3326, 0, 0.6659], ["S", "2c", 0, 0, 0.5], ["S", "4i", 0.3344, 0, 0.1678]], "relaxed_in": "r²SCAN+rVV10", "starting_structure": "a calculated one from the Alexandria database"}, "ground_state": {"method": "r²SCAN+rVV10", "program": "our DFT code", "energy_above_hull_meV_per_atom": 25, "magnetic_order": "none"}, "notes_on_the_results": {"notes": ["Part of La 5d lies far down, among the s bands, which pull its lower mark down to −8.7 eV, and can pull its centre too, which comes out at −3.10 eV, so neither is given as a value.", "Within 1.5 eV of the Fermi level the density of states, per eV and atom and averaged over about 0.1 eV, is highest (1.52) at the upper end of that range. Within 1.5 eV of the Fermi level it is lowest (0.024) at −1.30 eV."]}, "run_times": {"this_property": ["Our DFT code, r²SCAN+rVV10 single point with density of states (12 atoms, 405 k-points, 2,048-point k-mesh for the density of states): 2.6 min on 16 vCPUs (AMD EPYC)."]}}